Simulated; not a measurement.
{"formula": "Sm2AlGe3", "space_group": "Pnma", "property": "plasma frequency and Fermi velocity", "method": {"name": "r²SCAN", "program": "Our DFT code and BoltzTraP2 26.3.1", "known_error": "In our tests on 28 metals, its plasma frequencies missed the measured ones by 13% in the median and were mostly too high, most of all in the magnets Fe and FeSn, at 1.7 and 2.6 times the measured."}, "notes": ["BoltzTraP2 interpolated the bands from 1240 irreducible k-points. The sums over the Fermi surface are at 300 K, without spin–orbit coupling. The plasma frequency is Drude's, unscreened. All electrons are taken to have one mean free path λ, which isn't calculated. Correlations that make electrons heavier are left out.", "The remaining notes are on the crystal's structure and ground state.", "Sm is calculated as trivalent, with its 4f electrons held in the core, so their moment and levels are left out. Its PAW file is pslibrary's, regenerated with an added f projector that was set by agreement with VASP."], "structure": {"cell": {"a": 6.85, "b": 4.29, "c": 17.998}, "sites": [["Sm", "4c", 0.1687, 0.25, 0.0855], ["Sm", "4c", 0.1799, 0.25, 0.2972], ["Al", "4c", 0.4509, 0.25, 0.9379], ["Ge", "4c", 0.0163, 0.25, 0.8201], ["Ge", "4c", 0.1358, 0.25, 0.6865], ["Ge", "4c", 0.2405, 0.25, 0.4658]], "relaxed_in": "r²SCAN", "starting_structure": "a calculated one from the Materials Project"}, "values": {"plasma_frequency_eV": 2.54, "rms_fermi_velocity_1e5_m_per_s": 3.7, "resistivity_times_mean_free_path_1e-16_ohm_m2": 30.7, "lowest_plasma_frequency_eV": 1.86, "highest_plasma_frequency_eV": 3.29, "resistivity_times_mean_free_path_along_best_axis_1e-16_ohm_m2": 18.5, "resistivity_times_mean_free_path_along_worst_axis_1e-16_ohm_m2": 57.7}, "ground_state": {"method": "r²SCAN", "program": "our DFT code", "energy_above_hull_meV_per_atom": 5, "magnetic_order_without_4f_moments": "none"}, "notes_on_the_results": {"notes": ["The plasma frequency is 3.29 eV along a, 2.25 along b and 1.86 along c, with a root mean square of 2.54. On their own k-mesh, these sums have 0.40 states per eV and atom at the Fermi level.", "The resistivity times λ is 18.5 × 10⁻¹⁶ Ω m² along a, 38.1 along b and 57.7 along c, with a harmonic mean of 30.7."]}, "run_times": {"this_property": ["Our DFT code, r²SCAN single point with band energies, 10 runs (24 atoms, 100 k-points): from 26 s (bands at 36 k-points) to 1.8 min (bands at 620 k-points) on 16 vCPUs (AMD EPYC), summing to 11 min.", "BoltzTraP2, band interpolation and Boltzmann transport, 5 runs (24 atoms, 9 bands): from 2 s (36 irreducible k-points) to 9 s (1,240 irreducible k-points) on 4 vCPUs (AMD EPYC), summing to 20 s.", "Together these used 3.0 vCPU-hours."]}}